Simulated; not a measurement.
{"formula": "CuMg2GaS4", "space_group": "I-42m", "property": "point defect", "of": {"defect": "Cu on Mg's site"}, "method": {"name": "r²SCAN supercell at one k-point, searched from several starting structures in PBEsol, corrected for its size, and set against HSE06's band edges", "program": "VASP 6.6.1, with our DFT code for the band edges and the permittivity, and pydefect 0.10.1 for the correction", "known_error": "This sort of defect wasn't checked systematically, but donors' levels deeper than 0.1 eV were 0.4 eV from measured ones on average, and anion vacancies' 0.6 eV; formation energies were 0.5 eV off for Schottky and Frenkel pairs, nearly all in halides, and a like calculation of neutral oxygen vacancies was 0.8 eV off."}, "notes": ["Charges from +1 to −3 were calculated, in a supercell of 48 atoms whose images lie 10.3 Å apart. There, at one mean-value k-point, away from Γ, VASP relaxed 16 defect structures with PBEsol, and then, with r²SCAN, the best at each charge that the defect held. A relaxation stops, often at its first step in the second functional, once it is predicted to gain under 4 meV more in the first or 8 meV in the second, and that gain is counted. One that runs out of steps may have up to 50 meV left. The size correction (after Kumagai and Oba) uses a static permittivity of 7.5 to 7.7 by axis.", "Each charge's spin was chosen at a k-point that splits degenerate levels, and in PBEsol unless another came close there, so a higher one may be the true one. Only the nearest neighbours are listed, so longer bonds may be left out.", "The remaining notes are on the crystal's structure and ground state.", "r²SCAN puts Cu's and Ag's filled d levels too high, so such a compound's gap is typically 0.6 to 1.1 eV too narrow, and can close."], "caution": "Some of these results are doubtful; see the notes after them.", "structure": {"cell": {"a": 5.494, "c": 10.919}, "sites": [["Cu", "2a", 0, 0, 0], ["Mg", "4d", 0, 0.5, 0.25], ["Ga", "2b", 0, 0, 0.5], ["S", "8i", 0.2464, 0.2464, 0.384]], "relaxed_in": "r²SCAN", "starting_structure": "a calculated one, made by putting other elements into a structure from the Materials Project or the Crystallography Open Database and relaxing it with the learned potential PET-OMat"}, "values": {"stable_charges": null, "transition_levels": null, "formation_energy_with_fermi_level_at_valence_band_top_eV": null, "formation_energy_with_fermi_level_in_mid_gap_eV": null}, "ground_state": {"method": "r²SCAN", "program": "our DFT code", "energy_above_hull_meV_per_atom": 38, "magnetic_order": "none"}, "notes_on_the_results": {"notes": ["The band edges are HSE06's, by our DFT code, 3.0 eV apart. Aligned by the mean electrostatic potential, HSE06's valence-band top lies 0.77 eV below r²SCAN's, and its conduction-band bottom 0.13 eV above r²SCAN's, whose gap is 2.06 eV with the supercell's settings. Unless it is said below, a deep level stays put while those edges move, so its depth changes by that edge's shift.", "The defect's levels aren't settled, since at a charge of −3 the whole cell rearranged. Started from the same rearrangement, the perfect supercell gains nothing that matters in PBEsol, so the rearrangement is the defect's own, and reaches too far for this cell.", "The study goes on without counting those runs of the defect, so none of the numbers below is settled. As the Fermi level rises through the gap, the defect's charge goes from +1 to 0, then −1. (+1/0) lies 0.60 eV above the valence-band top and 2.36 eV below the conduction-band bottom. (0/−1) lies 1.25 eV above the valence-band top and 1.71 eV below the conduction-band bottom. But one of the defect's orbitals is on the border between those that move with their band edge and those that don't, which leaves its donor level (between 2.36 and 2.96 eV below the conduction-band bottom) unsettled.", "At a charge of −1, it has 4 S at 2.32 Å, where Mg had 4 S at 2.43 Å. At a charge of 0, with one unpaired electron and 59% of the atoms' spin on four Cu, it has 4 S at 2.32 Å, where Mg had 4 S at 2.43 Å. At a charge of +1, with two unpaired electrons and 58% of the atoms' spin on five Cu, it has 4 S at 2.31 Å, where Mg had 4 S at 2.43 Å.", "Formation energy, not settled: 0.02 eV with the Fermi level in mid-gap (−0.34 eV at the valence-band top and −1.45 eV at the conduction-band bottom), under the conditions of growth that favour the defect most, with chemical potentials, counted from the elements at 0 K, of −0.66 eV for Cu and −3.35 eV for Mg, in equilibrium with solid MgS from the Materials Project, solid CuGaS₂ from the Materials Project and solid Cu₂GaS₃ from Alexandria. Under the conditions that favour it least, it costs 0.63 eV more. Where the energy is below zero, the defect would form until it had moved the Fermi level. These energies put the crystal 38 meV per atom above its competing phases of other formulas, so it is taken as level with them, which narrows the chemical potentials' range or fixes them.", "At a charge of 0 the defect can capture an electron from the conduction-band bottom, which frees 1.71 eV. Its luminescence isn't settled, since its levels aren't, so these numbers are only for information. The atoms then move, by 0.8 amu^½ Å in mass-weighted distance, and give 0.15 eV to phonons, so the emission peaks at 1.56 eV. Of that relaxation, 0.10 eV is the correction for the cell's size, mostly for the ions' polarisation beyond it. The motion and its forces are only those within the cell. They relax too little within the cell for the phonons' energy to be told from noise, but by a classical estimate the band is 0.21 eV wide at half its height at 300 K. As it came, that energy is 35 meV, for a Huang–Rhys factor of 4.3, which is only for information. The two states' parabolas cross 4.1 eV up, which is the classical barrier to capture without light. Any error in HSE06's gap passes into these energies.", "At a charge of −3 at least one starting structure didn't settle, or rearranged the whole cell, and is left out. Where Cu has a partly filled d or f shell, its levels are less sure, since r²SCAN misplaces such a shell.", "These further numbers aren't settled. Another state at a charge of −3 isn't counted, since the whole cell rearranged. If it is counted, then by r²SCAN's own states, at +1, 0, −1 and −3, the uncounted state at a charge of −3 misses being stable by 0.66 eV."]}, "run_times": {"this_property": ["Our DFT code, r²SCAN single point (8 atoms, 75 k-points): 9 s on 4 vCPUs (Intel Xeon Platinum 8124M).", "Our DFT code, HSE06 single point with band energies (8 atoms, 75 k-points, bands at 2 k-points): 36 s on 16 vCPUs (AMD EPYC).", "Our DFT code, r²SCAN single point with band energies (8 atoms, 147 k-points, bands at 4 k-points): 6 s on 4 vCPUs (Intel Xeon 6975P-C).", "Our DFT code, r²SCAN DFPT Γ-point phonons, permittivity and Born charges with their ground state (8 atoms, 5×5×5 k-mesh, further k-points of its own for the field's response): 28 s on 16 vCPUs (AMD EPYC).", "pydefect, finite-size charge corrections, 26 runs: 2 to 4 s each on 4 vCPUs (AMD EPYC), summing to 62 s.", "Its runs, timed or not, include those on the perfect crystal, and any on an element, but not those behind its hull of competing phases."]}}